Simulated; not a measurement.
{"formula": "BiCoO(PO4)", "space_group": "P2_1/c", "property": "band gap and magnetic moments under pressure", "method": {"name": "r²SCAN+U (U = 2.3 eV on Co), from cells of slightly less and more volume with the shape and atoms relaxed, at 0 K", "program": "dft", "known_error": "In our tests of r²SCAN on nine mostly stiff crystals without moments, the gap's dE/d ln V was on average 1.0 eV from the measured one and its dE/dP 7 meV per GPa, though a soft crystal's error per GPa can be many times that, and those tests say nothing of a magnet's slopes."}, "notes": ["The slopes leave out spin–orbit coupling, which can change them.", "The remaining notes are on the crystal's structure and ground state.", "In our tests on oxides, the gap in r²SCAN with a U missed measured ones by 0.5 eV on average, and was about as often too wide as too narrow.", "With spin–orbit coupling a gap in r²SCAN+U is usually too narrow, so it needn't be nearer the real one than the gap without.", "r²SCAN+U can choose the wrong magnetic order, or give one to a crystal that really has none."], "caution": "Some of these results are doubtful; see the notes after them.", "structure": {"cell": {"a": 5.235, "b": 11.307, "c": 7.555, "beta": 113.29}, "sites": [["Bi", "4e", 0.075, 0.0992, 0.1902], ["Co", "4e", 0.4417, 0.0838, 0.817], ["P", "4e", 0.1892, 0.6513, 0.9765], ["O", "4e", 0.1287, 0.1723, 0.6114], ["O", "4e", 0.2388, 0.0222, 0.9843], ["O", "4e", 0.2706, 0.5821, 0.1666], ["O", "4e", 0.283, 0.5811, 0.8375], ["O", "4e", 0.3184, 0.7238, 0.5105]], "relaxed_in": "r²SCAN+U (U = 2.3 eV on Co)", "starting_structure": "a measured one from the Crystallography Open Database"}, "values": {"gap_slope_with_pressure_meV_per_GPa": null, "gap_slope_with_log_volume_eV": null, "least_direct_gap_slope_with_log_volume_eV": 0.98, "log_moment_slope_with_log_volume": 0.0, "hydrostatic_bulk_modulus_GPa": 88.3}, "ground_state": {"method": "r²SCAN+U", "program": "dft", "energy_above_hull_meV_per_atom": 0, "band_gap_eV": 3.71, "band_gap_with_spin_orbit_eV": 3.31, "magnetic_order": "antiferromagnetic"}, "notes_on_the_results": {"notes": ["With 2% less and more volume (steps of 0.02 in ln V), and the shape and atoms relaxed, in the same magnetic order, the pressure changes by +1.87 and −1.66 GPa, which is a bulk modulus of 88.3 GPa. Each 1% of volume changes a by 0.42%, b by 0.28% and c by 0.28%, and the angles too.", "The r²SCAN+U gap changes by −21 meV when squeezed and by +5 meV when stretched. Those make no single slope, as the top of the valence bands moves to another k-point when stretched. The squeezed side alone gives a dE/d ln V of 1.05 eV and the stretched side 0.27, and neither counts as a result.", "The least direct gap changes by −21 meV when squeezed and by +18 meV when stretched, so its dE/d ln V is 0.98 eV and its dE/dP is −11.1 meV per GPa.", "The integral of the spin density's size, which is 0.38 μB per atom, changes by +0.01% when squeezed and by −0.01% when stretched, so d ln m/d ln V is 0.00.", "A slope of under 1 eV in the volume is within the method's error, so even its sign is unsure.", "The remaining notes are on the crystal's structure and ground state.", "The ground state's band edges weren't searched for again with spin–orbit coupling, so its gap with that may be too wide."]}, "run_times": {"this_property": ["r²SCAN+U relaxation in a fixed cell, 7 runs (64 atoms, 48 k-points, spin-polarised): from 3.9 min (4 steps) to 7.3 min (7 steps) on 16 vCPUs (AMD EPYC), summing to 40 min.", "r²SCAN+U single point with band energies, 3 runs (64 atoms, 48 k-points, bands at 22 k-points, spin-polarised): 96 s to 2.0 min each on 16 vCPUs (AMD EPYC), summing to 5.2 min.", "Together these used 12 vCPU-hours."]}}